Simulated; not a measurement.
{"formula": "SrMg2P2", "space_group": "P-3m1", "property": "orbital make-up of the electronic states", "method": {"name": "r²SCAN, with Löwdin's projections of the states", "program": "our DFT code", "known_error": "In our tests on 61 crystals, our DFT code and VASP agreed within 0.05 eV on a centre and 1 point on a share nine times in ten, but another choice of orbitals often changes a share by 10 to 60% of itself, and typically moves a centre by 0.1 eV, or by 0.3 for an early metal's d and 0.7 for a metal's p."}, "notes": ["Our DFT code projects the states on free atoms' orbitals, made orthogonal by Löwdin's method, and our own script averages over energy, so counts and shares are approximate.", "A shell's centre is the mean energy of the middle 80% of its filled states, over all its element's atoms, and its marks are the means around their 10% and 90% points. Its count includes its share of the bonds, so a formally empty shell has one too.", "Energies are from the valence-band top, and states are counted down to −17 eV. A shell may have gaps between its marks, so its centre is a mean and needn't be a level. Weight in a distant band can pull a mark far out, and the centre too.", "The shares of the highest filled and the lowest empty state are means over any states that are degenerate with them. Those within 0.3 eV can differ, since a flatter band nearby can outweigh that state.", "The rest of the states lies in shells that aren't named, such as most elements' outer s, or in no orbital, as between the atoms. Most metals' empty p shells aren't projected on, so their neighbours' counts and shares take in part of that weight.", "The empty d shell of Sr is projected on for the shares, and not for the counts.", "The d shell of Sr is wide enough to take in part of the neighbours' states, so its weight in the filled states can be too high.", "The remaining notes are on the crystal's structure and ground state.", "The gap in r²SCAN is typically 20 to 30% too narrow, by our tests."], "structure": {"cell": {"a": 4.298, "c": 7.257}, "sites": [["Sr", "1a", 0, 0, 0], ["Mg", "2d", "1/3", "2/3", 0.3713], ["P", "2d", "1/3", "2/3", 0.7344]], "relaxed_in": "r²SCAN", "starting_structure": "a calculated one, made by putting other elements into a structure from the Materials Project or the Crystallography Open Database and relaxing it with the learned potential PET-OMat"}, "values": {"filled_shells": {"P 3p": {"electrons_per_atom": 5.0, "centre_eV": -1.6, "lower_mark_eV": -3.2, "upper_mark_eV": -0.6}}, "shares_within_0.3_eV_of_the_valence_band_top_percent": {"P 3p": 93, "Sr 4d": 4, "the rest": 3}, "shares_within_0.3_eV_of_the_conduction_band_bottom_percent": {"Sr 4d": 64, "P 3p": 7, "the rest": 29}, "shares_of_the_highest_filled_state_percent": {"P 3p": 98, "the rest": 2}, "shares_of_the_lowest_empty_state_percent": {"Sr 4d": 66, "P 3p": 7, "the rest": 27}}, "ground_state": {"method": "r²SCAN", "program": "our DFT code", "energy_above_hull_meV_per_atom": 0, "magnetic_order": "none"}, "run_times": {"this_property": ["Our DFT code, r²SCAN single point with density of states, 2 runs (5 atoms, 196 k-points, 1,800-point k-mesh for the density of states): 12 to 13 s each on 4 vCPUs (AMD EPYC).", "Of these, the runs added for the analysis of the shells (methods run: r²SCAN) used 52 vCPU-seconds.", "Of these, the runs added for the analysis of the band edges (methods run: r²SCAN) used 48 vCPU-seconds.", "A calculation may also rest on runs that weren't added for it."]}}